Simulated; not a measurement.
{"step": "NH3* + O* → NH2* + OH*", "face": "tetragonal MoSi₂(110)", "about": "Part of a network of reactions for the thermal atomic layer deposition of MoSi2 on itself. The slab was cut from the crystal at rev-vdW-DF2's lattice (a = 3.215, c = 7.867 Å), and is 6.8 Å thick, with its lowest 50% of atoms held and Mo and Si outermost. In rev-vdW-DF2 its surface energy is 8% above that of the lowest face that was tried, (112), at chemical potentials midway between those of the film's equilibria with its two neighbouring solids. In rev-vdW-DF2's tests of this slab with Cl, CO and an adatom, a finer k-mesh than the energies' moved an energy of adsorption by up to 0.005 eV (0.2%), a wider cell (where the site was the same) by 0.007 eV (0.3%), and more held layers by 0.04 eV (2.1%), where the percentages are of those energies' mean size. The film is taken to be this form of the crystal, though it may grow in another, or be amorphous.", "method": "Plane-wave PAW DFT in our DFT code. rev-vdW-DF2 made the structures and vibrations, from starts that learned potentials proposed, and r²SCAN+rVV10, optB88-vdW and RPBE are single points on those structures. optB88-vdW is close kin to rev-vdW-DF2, so their agreement shows little, and RPBE has no dispersion, so it binds large fragments too weakly. A star marks what is adsorbed. Each fragment is alone in its cell on a clean face, where a film that grows is crowded and rough. Energies are electronic, with no zero-point energy unless they say so. The slab is Mo28Si56, with its lowest 42 atoms held, in a cell of 1.25 nm² by 22.5 Å, with a dipole correction. Its k-mesh is 2×2 shifted for structures and 3×3 for energies, which are extrapolated from a Gaussian smearing of 0.2 eV. Each energy had a search for lower electronic states. rev-vdW-DF2's also tested for a magnet, and the other methods have spin only where it found one. Wavenumbers are with the slab held still, so by the reduced mass the stretch of a bond to one of its atoms is too low, by up to about half where that atom is much the lighter. Reactants and products are each at their lowest found, and apart, from runs that aren't among those timed here. Atoms count as bonded within 1.22 times the sum of their covalent radii plus 0.1 Å, and hollows of different stacking aren't told apart.", "search": "The learned potential PET-MAD began 18 scans and 40 guesses with the bonds half made, and refined the lowest, which it also tried at 24 other places. Another learned potential climbed from 32 copies of the lowest tops. DFT tried 4 of the lowest paths, and a lower one may exist. Moves between sites and conformers are taken to be faster than the step. One calculator jumped between all these structures, which is the likely cause of any warning on its trajectory's energy.", "known_errors": ["Against 15 barriers of small molecules on Ru, Rh, Ir and NiAl, derived from measurements (three are those of functionals that match molecular beams, one of them RPBE), the mean absolute error was 0.41 eV (46% of the mean size) in rev-vdW-DF2, 0.50 (55%) in r²SCAN+rVV10, 0.35 (39%) in optB88-vdW and 0.16 (18%) in RPBE. On average rev-vdW-DF2 put the 7 from the gas 0.56 eV (77%) too low, the 5 splittings on the surface 0.29 eV (31%) too low and the 3 recombinations 0.28 eV (22%) too high. In rev-vdW-DF2, 29 differences between them of over 0.2 eV (0.87 on average) were 58% off, and 86% had the right sign. So rev-vdW-DF2 missed our pass mark (0.2 eV and 25%, with differences under 50% off and 85% right in sign). RPBE met it. Trends between faces are barely tested. No measured case had a halogen, a precursor or a large ligand, or was on Mo or a silicide.", "A random 162 steps were searched again on PET-MAD alone, about three times as hard and from another seed. In rev-vdW-DF2 its top was over 0.1 eV lower (about 14% of a typical barrier) in 24, and that much higher in 11. Only 10 of the lower ones were converged saddles that lead to the products, and those were at most 0.5 eV lower.", "As a test of the program alone, VASP made r²SCAN+rVV10 single points on the same structures for 1099 steps of smaller fragments without spin. Its barriers differed from our DFT code's by a mean 0.004 eV (0.6% of their mean size), and by at most 0.03."], "outcome": "The top is a saddle that was converged on DFT's forces, with a negative curvature along its mode. DFT relaxations from its two sides gave the structures before and after it. Those could stop at 0.05 eV/Å, so either may be a shelf and no true minimum.", "top_above_the_reactants_eV": {"rev-vdW-DF2": 1.02, "r²SCAN+rVV10": 1.05, "optB88-vdW": 1.01, "RPBE": 1.06, "range": "0.05 eV, 5% of their mean size (0.04 eV without RPBE)"}, "reaction_energy_eV": {"rev-vdW-DF2": 0.46, "r²SCAN+rVV10": 0.47, "optB88-vdW": 0.48, "RPBE": 0.54, "range": "0.08 eV, 16% of their mean size (0.02 eV without RPBE)", "signs": "agree"}, "rates": {"about": "By transition-state theory, at kT/h over the highest in free energy of the top and the two sides, with no tunnelling, diffusion or count of equivalent paths. Where two fragments meet, a constant is per site, and is to be multiplied by both coverages. The adsorbate's atoms vibrate harmonically on a rigid slab, with imaginary modes and those under 50 cm⁻¹ raised to that, which understates the entropy of what is loosely bound.", "°C": [200, 300, 400], "forward": {"rev-vdW-DF2_zero_point_change_to_the_top_eV": -0.11, "rev-vdW-DF2_prefactor_over_the_top_at_300_°C_per_s": "4.1e+11", "log10_rate_constant_per_s": {"rev-vdW-DF2": [2.0, 3.7, 4.8], "r²SCAN+rVV10": [1.7, 3.4, 4.6], "optB88-vdW": [2.1, 3.7, 4.9], "RPBE": [1.6, 3.3, 4.5], "range": [0.5, 0.4, 0.4], "range_without_RPBE": [0.4, 0.3, 0.3]}}, "backward": {"rev-vdW-DF2_zero_point_change_to_the_top_eV": -0.11, "rev-vdW-DF2_prefactor_over_the_top_at_300_°C_per_s": "6.9e+12", "log10_rate_constant_per_s": {"rev-vdW-DF2": [8.1, 9.0, 9.6], "r²SCAN+rVV10": [7.8, 8.7, 9.4], "optB88-vdW": [8.3, 9.1, 9.7], "RPBE": [8.5, 9.3, 9.9], "range": [0.7, 0.6, 0.5], "range_without_RPBE": [0.5, 0.4, 0.3]}}}, "in_rev-vdW-DF2": {"apart": {"NH3*": "N to 1 Mo", "O*": "O to 1 Mo and 2 Si", "NH2*": "N to 1 Mo and 1 Si", "OH*": "O to 1 Mo and 1 Si"}, "along_the_path": {"before": {"eV_against_the_top_on_the_structures_mesh": -0.17, "parting_N1–H2_Å": 1.04, "forming_H2–O5_Å": 1.81, "bonded": "N to 1 Si; O to 1 Mo and 1 Si"}, "top": {"eV_against_the_top_on_the_structures_mesh": 0.0, "parting_N1–H2_Å": 1.31, "forming_H2–O5_Å": 1.19, "bonded": "N to 1 Si; O to 1 Mo and 1 Si"}, "after": {"eV_against_the_top_on_the_structures_mesh": -0.04, "parting_N1–H2_Å": 1.6, "forming_H2–O5_Å": 1.04, "bonded": "N to 1 Si; O to 1 Mo and 1 Si"}}, "at_the_top": {"bonds_to_the_slab_Å": {"N1–Si(s)": [1.89], "O5–Si(s)": [1.73], "O5–Mo(s)": [2.21]}, "own_bonds_Å": {"N1–H2": 1.31, "N1–H3": 1.03, "N1–H4": 1.02, "H2–O5": 1.19}, "bader_charge_e": -1.5, "bader_charges_e": {"N1": -1.37, "H2": 0.55, "H3": 0.36, "H4": 0.36, "O5": -1.4}, "work_function_eV": {"clean": 4.45, "with_it": 4.18}, "d_band_centre_of_the_bonded_atoms_when_clean_eV": -0.11, "largest_move_of_a_slab_atom_Å": 0.35, "wavenumbers_cm-1": "804i 186 217 290 457 483 562 658 752 783 1432 1463 1537 3324 3427", "structure_Å": "N1 0.00 0.00 2.14; H2 1.11 -0.70 2.04; H3 -0.79 -0.51 2.54; H4 0.12 0.89 2.63; O5 1.98 -1.29 1.48; Si(s) -0.08 0.18 0.26; Si(s) 2.67 -0.36 0.19; Mo(s) 0.94 -2.50 -0.05"}}, "run_times": ["a search for a fragment's poses with the learned potential PET-MAD (88 atoms): 115 s on 16 vCPUs (AMD EPYC).", "a search for a step's saddles with the learned potential PET-MAD (89 atoms): 2,896 s on 16 vCPUs (Intel Xeon).", "rev-vdW-DF2 search for a saddle and its ends in our DFT code, with the learned potential PET-MAD choosing the steps, 2 runs (89 atoms): 244 to 575 s each on 16 vCPUs (AMD EPYC).", "rev-vdW-DF2 relaxation of a slab in our DFT code (84 atoms): 23 s on 16 vCPUs (AMD EPYC).", "rev-vdW-DF2 single point on a slab in our DFT code, with a search for lower electronic states, 3 runs (84 to 89 atoms): 35 to 499 s each on 16 vCPUs (AMD EPYC, Intel Xeon).", "r²SCAN+rVV10 single point on a slab in our DFT code, with a search for lower electronic states, 2 runs (84 to 89 atoms): 239 to 251 s each on 16 vCPUs (Intel Xeon).", "optB88-vdW single point on a slab in our DFT code, with a search for lower electronic states, 2 runs (84 to 89 atoms): 51 to 63 s each on 16 vCPUs (Intel Xeon).", "RPBE single point on a slab in our DFT code, with a search for lower electronic states, 2 runs (84 to 89 atoms): 40 to 101 s each on 16 vCPUs (AMD EPYC, Intel Xeon).", "searches for saddles and their ends with a learned potential, and not DFT (89 atoms): 18 s on one shared H100.", "rev-vdW-DF2 force constants of an adsorbate by finite differences in our DFT code (89 atoms): 347 s on 16 vCPUs (AMD EPYC)."]}